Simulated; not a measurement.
{"formula": "Na4ZnAs2", "space_group": "R-3m", "property": "band gap", "method": {"name": "HSE06, without phonons or spin–orbit coupling, but for the values that name the coupling", "program": "dft", "known_error": "In our tests on 150 semiconductors to which it gave 1 to 4 eV, HSE06 missed the measured gap by 0.3 eV on average, and was up to about 1 eV too narrow in ionic ones."}, "notes": ["In our tests on 16 gaps under 4 eV, HSE06 with the coupling was 0.2 eV narrower than measured on average, and it can be 1 eV narrower in an ionic crystal.", "Coordinates of k are in the reciprocal axes of the conventional cell."], "values": {"band_gap_eV": 1.21, "gap_type": "indirect", "valence_top_at": "zone-boundary point k = (0, 0, 1.5)", "conduction_bottom_at": "Γ", "least_direct_gap_eV": 1.38, "least_direct_gap_at": "Γ", "band_gap_with_spin_orbit_eV": 1.13}, "structure": {"cell": {"a": 5.051, "c": 25.02}, "sites": [["Na", "6c", 0, 0, 0.2086], ["Na", "6c", 0, 0, 0.3957], ["Zn", "3a", 0, 0, 0], ["As", "6c", 0, 0, 0.0909]], "relaxed_in": "r²SCAN+rVV10", "starting_structure": "a calculated one, made by putting other elements into a structure from the Materials Project or the Crystallography Open Database and relaxing it with the learned potential PET-OMat"}, "ground_state": {"method": "r²SCAN+rVV10", "program": "dft", "energy_above_hull_meV_per_atom": 14, "band_gap_eV": 0.99, "magnetic_order": "none"}, "notes_on_the_results": {"notes": ["The gap with spin–orbit coupling is HSE06's, less the 0.08 eV that the coupling takes from the gap in r²SCAN on this structure."]}, "run_times": {"this_property": ["HSE06 single point with band energies (7 atoms, 108 k-points, bands at 2 k-points): 15 s on 16 vCPUs (Intel Xeon).", "r²SCAN single point, 2 runs (7 atoms): 4 s (49 k-points) and 8 s (242 k-points) on 4 vCPUs (Intel Xeon).", "r²SCAN single point with band energies, 2 runs (7 atoms, 49 k-points): 6 s (bands at 6 k-points) and 7 s (bands at 35 k-points) on 4 vCPUs (Intel Xeon).", "r²SCAN+SOC single point with band energies (7 atoms, 49 k-points, with a search for the band edges over many further k-points): 5 s on 16 vCPUs (Intel Xeon).", "Together these used 7.0 vCPU-minutes.", "Of these, the runs added for a study of the band edges with spin–orbit coupling (methods run: r²SCAN, r²SCAN+SOC) used 3.0 vCPU-minutes.", "A calculation may also rest on runs that weren't added for it."]}}